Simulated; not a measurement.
{"formula": "ThS", "space_group": "Fm-3m", "property": "relaxed structure and formation energy", "method": {"name": "r²SCAN", "program": "our DFT code", "known_error": "On compounds other than oxides and halides in our tests, it missed measured formation enthalpies by 0.06 eV per atom and volumes by 1.6% on average. Its competing phases and elements may have used any of our builds. Put on one zero, their energies agreed within 0.13 meV per atom in nine of ten, but about one magnetic run in fifty ended in another state."}, "notes": ["A learned potential took the relaxation's first steps, and DFT finished it. No distortion of lower symmetry was looked for, except any that an order of spins or orbitals brings, so the crystal may be unstable against one.", "The values with spin–orbit coupling rest on a further run, with no atom moved. All the others leave it out. In our tests on ThN and ThTe, the coupling raised the formation energy by 0.01 eV per atom in our DFT code, but by 0.06 and 0.03 in VASP.", "The hull is built from a list of measured and predicted phases of these elements, in the same method. Most of those were relaxed by a learned potential and then loosely by DFT, which in a few left the potential's cell as it was.", "In our tests the cohesive energies of Th to Cm missed by up to 1 eV per atom.", "The states at the Fermi level are averaged over about 0.1 eV.", "The formation energy is relative to fcc Th and orthorhombic S₈.", "Our list of phases has no other structure of this formula, so none was compared.", "Thorium has no stable isotope, so this crystal is radioactive."], "structure": {"cell": {"a": 5.723}, "sites": [["Th", "4a", 0, 0, 0], ["S", "4b", 0.5, 0.5, 0.5]], "relaxed_in": "r²SCAN", "before_relaxation": {"source": "a measured one from the Crystallography Open Database", "space_group": "Fm-3m", "cell": {"a": 5.671}, "sites": [["Th", "4a", 0, 0, 0], ["S", "4b", 0.5, 0.5, 0.5]]}}, "values": {"formation_energy_eV_per_atom": -2.041, "energy_above_hull_meV_per_atom": 0, "cohesive_energy_eV_per_atom": 6.49, "band_gap_eV": 0.0, "states_at_fermi_level_per_eV_per_atom": 0.63, "unenhanced_sommerfeld_coefficient_mJ_per_K2_per_mol_of_atoms": 1.48, "density_g_per_cm3": 9.36, "volume_Å3_per_atom": 23.43, "magnetic_order": "none", "formation_energy_with_spin_orbit_eV_per_atom": -2.026, "band_gap_with_spin_orbit_eV": 0.0, "states_at_fermi_level_with_spin_orbit_per_eV_per_atom": 0.63, "dimensions_of_bonding": 3, "is_polar": false, "nearest_neighbours_Å": {"Th–S": 2.86}, "neighbours": {"Th": "6 S at 2.86 Å [ThS₆ octahedron]", "S": "6 Th at 2.86 Å"}, "lowest_mixture_of_other_formulas": [{"formula": "Th5S6", "space_group": "C2/m", "share_of_atoms": 0.917, "formation_energy_eV_per_atom": -2.089, "structure_is_from": "Alexandria"}, {"formula": "Th", "share_of_atoms": 0.083}], "energy_above_that_mixture_meV_per_atom": -126}, "measured": ["Measured at an unlisted temperature: a = 5.671 Å (Lovell et al., Journal of Nuclear Materials 39, 303, 1971; COD 1538652). The relaxed volume is 2.8% larger.", "The measured bulk modulus is 145 GPa (quoted by Yu et al., Scientific Reports, 2017).", "Measured: Sommerfeld coefficient 1.85 mJ/(K²·mol of atoms) (fit below 4.2 K, corrected to stoichiometric ThS, isoperibol calorimetry).", "Measured: band gap 0 eV (a metal, no gap).", "Measured: cohesive energy 6.55 eV per atom (heat of atomization).", "Measured: density 9.56 g/cm³ (cubic).", "Measured: density 9.5 g/cm³.", "Measured: formation enthalpy -94.5 kcal/mol (single crystal, 298 K).", "Measured: formation enthalpy -94.5 kcal/mol, or -2.05 eV/atom (single crystal, 298 K).", "Measured: formation enthalpy -395.4 kJ/mol (298.15 K).", "Measured: volume 22.93 Å³/atom (diffraction).", "Measured: volume 22.80 Å³/atom (diffraction)."], "notes_on_the_results": {"notes": ["Through its 6 S, Th shares edges with 12 Th, and corners with 6 Th (Th–S–Th 180°).", "The relaxed crystal is itself among the listed phases, one from the Materials Project, and the Materials Project or the COD lists a sample in its space group.", "No lower state came from starting with parallel or opposed spins. The first, coarse run had moments, which died in the relaxation."]}, "run_times": {"relaxation_and_ground_state": ["Our DFT code, r²SCAN single point, 8 runs: from 3 s (2 atoms, 11×11×11 k-mesh, light settings) to 8 s (4 atoms, 864 k-points, spin-polarised, light settings) on 4 vCPUs (AMD EPYC), summing to 44 s.", "Our DFT code, r²SCAN relaxation, 3 runs (2 atoms, 4 steps): from 6 s (17×17×17 k-mesh) to 10 s (12×12×12 k-mesh, spin-polarised) on 4 vCPUs (AMD EPYC), summing to 25 s.", "Our DFT code, r²SCAN single point with band energies (2 atoms, 1,024 k-points, bands at 145 k-points): 6 s on 4 vCPUs (AMD EPYC).", "Our DFT code, r²SCAN single point with density of states (2 atoms, 14×14×14 k-mesh): 7 s on 4 vCPUs (AMD EPYC).", "Our DFT code, r²SCAN+SOC single point with density of states (2 atoms, 14×14×14 k-mesh): 11 s on 4 vCPUs (AMD EPYC).", "Together these used 6.2 vCPU-minutes."]}}